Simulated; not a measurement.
{"material": "amorphous Si₀.₈Hf₀.₂O₂ on 4H-SiC", "family": "amorphous insulators on GaN and silicon carbide", "design": {"channel": "4H-SiC", "host": "Si", "guest": "Hf", "share": 0.2, "nitrogen": 0}, "what": "one cell of amorphous Si₀.₈Hf₀.₂O₂", "formula": "Hf7O70Si28", "method": "Quenched from the melt with the learned potential PET-MAD, which also gave the vibrations, and relaxed with its cell in r²SCAN (our DFT code). The gap with vibrations is from one snapshot, so its difference from the gap at rest is noisy. A gap is at Γ. It passes over one filled level for every 20 anions, and up to as many empty ones that are spread over fewer than ten atoms. The optical permittivity is from r²SCAN in VASP.", "check_against_measurements": {"summary": "Barriers for holes were compared with 18 photoemission values from three groups, mostly of simple oxides on GaN. A change of insulator within one group's values was 0.63 eV off, against 1.03 eV for predicting no change, but among the metal oxides alone it was hardly better than predicting no change. Barriers for electrons failed the same check (1.6 eV off, no better than no change), and oxynitrides, the interface's own dipole and the other properties are unchecked.", "properties": {"barrier for holes": {"bar": "missed, with an error in a change of 0.63 eV, where 0.5 was allowed and predicting no change gives 1.03", "least_change_taken_as_resolved": "0.65 eV"}}, "failed": {"barrier for electrons": "an error in a change of 1.63 eV, against a bar of 0.50 and 1.60 for predicting no change"}}, "known_limit": "Against 12 measured cases on GaN and SiC, ten of this method's conduction edges were within about 0.8 eV, as often high as low. MgO's was about 3 eV too low, and that of an oxide of Al and Ti 1.5 eV too high. So a change in the barrier for electrons between insulators was no better than predicting none.", "caveats": ["By our own rule, a cell is partly crystallised if its cations' strongest Bragg peak is over half a perfect crystal's. Glassy ones have 0.15 to 0.4 of it, and some lie between.", "The hybrid's gaps of these glasses can miss those of real films by about 2 eV either way. Silica's is 9.9 eV against a measured 8.9 (Afanas'ev and Stesmans, 2000), and MgO's barriers on GaN are 2.3 eV for holes and 0.1 for electrons, against a measured 1.2 and 2.8 (Supardan and colleagues, 2019)."], "quench_ps": 13.8, "partly_crystallised": false, "density_g_cm3": 3.282, "optical_permittivity_zz": 2.362, "gap_ev": {"r2scan": 5.658, "hse06": 6.757, "dielectric_dependent_pbe0": 9.243, "dielectric_dependent_pbe0_with_vibrations": 8.845}, "cations": {"Hf": {"anions_around": 5.286, "median_bond_angstrom": 1.997}, "Si": {"anions_around": 4.0, "median_bond_angstrom": 1.62}}, "largest_force_left_ev_angstrom": 0.032, "structure_from_learned_potential": {"lattice_angstrom": [[11.654, 0.0, 0.0], [0.0, 11.654, 0.0], [0.0, 0.0, 11.654]], "sites_fractional": [["O", 0.8695, 0.2521, 0.3817], ["Hf", 0.784, 0.3652, 0.4662], ["Si", 0.6401, 0.9082, 0.2514], ["O", 0.2505, 0.3585, 0.2504], ["Si", 0.1571, 0.6239, 0.5197], ["Si", 0.9399, 0.1773, 0.2919], ["O", 0.1074, 0.9142, 0.2211], ["O", 0.5419, 0.827, 0.5555], ["O", 0.513, 0.0904, 0.0572], ["O", 0.3773, 0.1251, 0.2337], ["O", 0.6927, 0.4561, 0.3473], ["O", 0.9688, 0.9882, 0.8004], ["O", 0.933, 0.956, 0.0858], ["Si", 0.499, 0.2187, 0.0019], ["O", 0.9777, 0.2117, 0.9497], ["Si", 0.275, 0.8914, 0.9761], ["Hf", 0.8511, 0.8096, 0.517], ["Si", 0.2955, 0.6219, 0.9216], ["Hf", 0.6808, 0.6284, 0.2564], ["Si", 0.3231, 0.2353, 0.6189], ["O", 0.559, 0.055, 0.5361], ["O", 0.9835, 0.8293, 0.3848], ["O", 0.1066, 0.3918, 0.9183], ["O", 0.666, 0.9136, 0.3883], ["O", 0.605, 0.2646, 0.925], ["Si", 0.0859, 0.4948, 0.0094], ["Si", 0.2658, 0.8304, 0.6471], ["O", 0.3065, 0.9898, 0.8817], ["O", 0.2998, 0.9507, 0.5848], ["Si", 0.3018, 0.4862, 0.6836], ["O", 0.1156, 0.6273, 0.3872], ["O", 0.1911, 0.584, 0.0053], ["O", 0.0578, 0.247, 0.2715], ["O", 0.3843, 0.2083, 0.9241], ["O", 0.0975, 0.0439, 0.6287], ["Si", 0.0542, 0.9445, 0.3453], ["O", 0.1365, 0.8877, 0.002], ["Si", 0.0491, 0.9341, 0.702], ["Si", 0.6236, 0.9344, 0.519], ["O", 0.0472, 0.5819, 0.5973], ["O", 0.8368, 0.6596, 0.5958], ["O", 0.776, 0.0675, 0.9831], ["O", 0.997, 0.7446, 0.1259], ["Si", 0.3039, 0.1248, 0.8493], ["Si", 0.2028, 0.0403, 0.5382], ["O", 0.8085, 0.7111, 0.3701], ["O", 0.2053, 0.7498, 0.5524], ["O", 0.5861, 0.6435, 0.7021], ["O", 0.0719, 0.4391, 0.1382], ["Si", 0.541, 0.598, 0.0121], ["O", 0.85, 0.6023, 0.1742], ["O", 0.8743, 0.1593, 0.1705], ["O", 0.4457, 0.2532, 0.5559], ["O", 0.8184, 0.7319, 0.9726], ["O", 0.4763, 0.3092, 0.1048], ["Si", 0.6549, 0.2792, 0.7954], ["O", 0.1642, 0.86, 0.7407], ["Si", 0.5658, 0.4869, 0.4076], ["Si", 0.8261, 0.0438, 0.1093], ["O", 0.1615, 0.9864, 0.4185], ["O", 0.3057, 0.7619, 0.9317], ["O", 0.9139, 0.5233, 0.4206], ["Si", 0.4307, 0.0253, 0.152], ["O", 0.7858, 0.2359, 0.786], ["O", 0.5101, 0.9474, 0.233], ["O", 0.2604, 0.5394, 0.5621], ["O", 0.5821, 0.19, 0.7173], ["O", 0.67, 0.2524, 0.5169], ["O", 0.6608, 0.7833, 0.2018], ["O", 0.5506, 0.6175, 0.3695], ["Hf", 0.9601, 0.6565, 0.3141], ["Si", 0.5213, 0.7741, 0.6818], ["Si", 0.9164, 0.5497, 0.5618], ["O", 0.9697, 0.5658, 0.9831], ["O", 0.5814, 0.5574, 0.1362], ["O", 0.4744, 0.3933, 0.3677], ["O", 0.2663, 0.3501, 0.6752], ["O", 0.9758, 0.8549, 0.6173], ["O", 0.862, 0.4302, 0.6048], ["O", 0.6431, 0.4098, 0.7467], ["O", 0.5564, 0.7381, 0.9929], ["O", 0.7297, 0.9944, 0.1922], ["O", 0.3403, 0.9373, 0.0907], ["Si", 0.1075, 0.2554, 0.9495], ["Hf", 0.4017, 0.2925, 0.2524], ["Hf", 0.6738, 0.7205, 0.8775], ["Si", 0.5716, 0.5035, 0.675], ["O", 0.6353, 0.5597, 0.9149], ["O", 0.5936, 0.839, 0.7789], ["O", 0.2449, 0.1719, 0.5215], ["O", 0.3821, 0.7699, 0.6978], ["O", 0.4114, 0.5643, 0.9726], ["O", 0.7436, 0.9201, 0.5869], ["Si", 0.0449, 0.8783, 0.1039], ["Hf", 0.8767, 0.1172, 0.8611], ["O", 0.9622, 0.0487, 0.3422], ["O", 0.1652, 0.2433, 0.0755], ["Si", 0.9006, 0.6611, 0.0558], ["O", 0.3401, 0.1397, 0.7178], ["Si", 0.1348, 0.3225, 0.1867], ["Si", 0.5668, 0.187, 0.5796], ["O", 0.265, 0.5648, 0.795], ["O", 0.1751, 0.1752, 0.8608], ["O", 0.4387, 0.4804, 0.6905], ["O", 0.6072, 0.4807, 0.5422]]}, "structure_after_r2scan": {"lattice_angstrom": [[11.883, 0.035, -0.023], [0.035, 11.335, -0.201], [-0.023, -0.201, 11.858]], "sites_fractional": [["O", 0.8694, 0.2492, 0.3864], ["Hf", 0.7788, 0.363, 0.4681], ["Si", 0.6481, 0.9084, 0.2475], ["O", 0.2502, 0.364, 0.2429], ["Si", 0.152, 0.6157, 0.5211], ["Si", 0.9445, 0.1844, 0.2922], ["O", 0.1128, 0.9051, 0.2231], ["O", 0.5479, 0.8227, 0.5629], ["O", 0.5121, 0.095, 0.0486], ["O", 0.3883, 0.1325, 0.2306], ["O", 0.6919, 0.4507, 0.3468], ["O", 0.968, 0.9888, 0.7964], ["O", 0.9435, 0.9605, 0.0883], ["Si", 0.4935, 0.2258, 0.998], ["O", 0.9757, 0.2102, 0.9465], ["Si", 0.2772, 0.8934, 0.9796], ["Hf", 0.8543, 0.8123, 0.512], ["Si", 0.2949, 0.6203, 0.9234], ["Hf", 0.6841, 0.6234, 0.252], ["Si", 0.328, 0.2299, 0.6262], ["O", 0.5536, 0.051, 0.5291], ["O", 0.9835, 0.8274, 0.3803], ["O", 0.1083, 0.3902, 0.9211], ["O", 0.6564, 0.9048, 0.3838], ["O", 0.5945, 0.2702, 0.9197], ["Si", 0.0849, 0.4999, 0.0082], ["Si", 0.2663, 0.8276, 0.6486], ["O", 0.307, 0.9893, 0.8861], ["O", 0.2979, 0.947, 0.5849], ["Si", 0.3019, 0.4855, 0.6827], ["O", 0.1103, 0.6181, 0.3909], ["O", 0.1871, 0.5915, 0.0011], ["O", 0.0538, 0.2661, 0.2743], ["O", 0.3775, 0.2158, 0.9265], ["O", 0.1003, 0.0474, 0.6308], ["Si", 0.0579, 0.9412, 0.3438], ["O", 0.1421, 0.887, 0.0074], ["Si", 0.0506, 0.936, 0.6991], ["Si", 0.6224, 0.9294, 0.5144], ["O", 0.0428, 0.5803, 0.5967], ["O", 0.8375, 0.6635, 0.5899], ["O", 0.7809, 0.0625, 0.9906], ["O", 0.9944, 0.7429, 0.1213], ["Si", 0.3025, 0.1253, 0.8508], ["Si", 0.2023, 0.0377, 0.5407], ["O", 0.8121, 0.7067, 0.3664], ["O", 0.2073, 0.7414, 0.5556], ["O", 0.5862, 0.6458, 0.709], ["O", 0.0746, 0.4514, 0.1375], ["Si", 0.5338, 0.5959, 0.0154], ["O", 0.8509, 0.5964, 0.1706], ["O", 0.8786, 0.1672, 0.1727], ["O", 0.4474, 0.2537, 0.5661], ["O", 0.8083, 0.727, 0.978], ["O", 0.4742, 0.3198, 0.1024], ["Si", 0.6501, 0.2777, 0.7952], ["O", 0.1637, 0.8609, 0.7383], ["Si", 0.5701, 0.4913, 0.4073], ["Si", 0.8339, 0.0446, 0.1142], ["O", 0.1605, 0.9813, 0.4223], ["O", 0.3102, 0.7625, 0.931], ["O", 0.9119, 0.5169, 0.4211], ["Si", 0.4393, 0.0297, 0.1456], ["O", 0.78, 0.2371, 0.7971], ["O", 0.5244, 0.953, 0.2181], ["O", 0.2488, 0.5248, 0.5639], ["O", 0.5878, 0.1799, 0.7143], ["O", 0.6664, 0.2501, 0.5175], ["O", 0.6705, 0.7796, 0.1954], ["O", 0.5599, 0.6239, 0.3672], ["Hf", 0.9597, 0.6457, 0.3132], ["Si", 0.5214, 0.7786, 0.6878], ["Si", 0.9151, 0.5481, 0.5602], ["O", 0.9669, 0.5637, 0.9795], ["O", 0.5796, 0.555, 0.1351], ["O", 0.4757, 0.398, 0.3695], ["O", 0.2729, 0.346, 0.6878], ["O", 0.9788, 0.8576, 0.6102], ["O", 0.8585, 0.4295, 0.6039], ["O", 0.6335, 0.407, 0.7406], ["O", 0.5476, 0.7404, 0.0007], ["O", 0.7453, 0.993, 0.2013], ["O", 0.3445, 0.9408, 0.0917], ["Si", 0.104, 0.2516, 0.9503], ["Hf", 0.4021, 0.3043, 0.2469], ["Hf", 0.6625, 0.723, 0.8871], ["Si", 0.5682, 0.5049, 0.6705], ["O", 0.6234, 0.5578, 0.9157], ["O", 0.589, 0.8458, 0.7883], ["O", 0.2497, 0.1699, 0.5275], ["O", 0.3841, 0.7725, 0.6979], ["O", 0.4054, 0.5598, 0.979], ["O", 0.744, 0.9256, 0.5763], ["Si", 0.0502, 0.8758, 0.1053], ["Hf", 0.8708, 0.1142, 0.865], ["O", 0.9739, 0.0531, 0.3349], ["O", 0.1537, 0.24, 0.0774], ["Si", 0.8961, 0.659, 0.0554], ["O", 0.3429, 0.1335, 0.7225], ["Si", 0.1323, 0.33, 0.1855], ["Si", 0.5666, 0.1842, 0.5797], ["O", 0.2691, 0.5648, 0.7959], ["O", 0.1738, 0.1709, 0.862], ["O", 0.436, 0.4907, 0.6735], ["O", 0.6104, 0.4865, 0.5402]]}, "run_times": ["r²SCAN and HSE06 on the channel's crystal in our DFT code (8 atoms): 8 s on 16 vCPUs (Intel Xeon).", "melt, quench and vibrations of the glass with PET-MAD, 6 runs (105 atoms): 878 to 936 s each on 4 vCPUs (Intel Xeon).", "r²SCAN relaxation of the glass in our DFT code, 6 runs (105 atoms): 92 to 231 s each on 16 vCPUs (AMD EPYC, Intel Xeon).", "levels of the glass in our DFT code, once with HSE06 and twice with dielectric-dependent PBE0, 6 runs (105 atoms): 227 to 608 s each on 16 vCPUs (AMD EPYC, Intel Xeon).", "melt and quench of the insulator on the channel with PET-MAD, 10 runs (285 atoms): 729 to 2,213 s each on 16 vCPUs (AMD EPYC, Intel Xeon).", "r²SCAN relaxation of the stack in our DFT code, 10 runs (381 atoms): 164 to 324 s each on 16 vCPUs (AMD EPYC, Intel Xeon)."]}